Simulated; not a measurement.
{"formula": "Na2NiTeO6", "space_group": "P-31c", "property": "refractive index and optical absorption", "method": {"name": "r²SCAN+U by independent particles, moved to HSE06's gap, without excitons, local fields, phonons or spin–orbit coupling", "program": "dft"}, "notes": ["If p, d or f levels of Te form a band edge, spin–orbit coupling mixes them, which can brighten a weak or forbidden transition, though not one that parity forbids.", "The onsets share the error of HSE06's gap. In our tests on eight compounds of Cr, Fe, Co or Ni without moments, HSE06's gap was always wider than the measured one, by 0.5 to 2.3 eV, about as much as it lay above plain r²SCAN's.", "Coordinates of k are in the reciprocal axes of the conventional cell.", "The remaining notes are on the crystal's structure and ground state.", "In a compound of low-spin Fe, Co or Ni without moments, the gap in r²SCAN+U can be too wide as well as too narrow."], "caution": "Some of these results are doubtful; see the notes after them.", "structure": {"cell": {"a": 5.051, "c": 10.466}, "sites": [["Na", "4f", "1/3", "2/3", 0.5324], ["Ni", "2c", "1/3", "2/3", 0.25], ["Te", "2a", 0, 0, 0.25], ["O", "12i", 0.051, 0.3422, 0.1479]], "relaxed_in": "r²SCAN+U (U = 2.4 eV on Ni)", "starting_structure": "a calculated one from the Open Quantum Materials Database"}, "values": {"refractive_index_at_long_wavelengths": 2.11, "electronic_permittivity": 4.46, "refractive_index_at_589_nm": 2.25, "refractive_index_at_589_nm_by_polarisation": {"across c": 2.35, "along c": 2.04}, "birefringence_at_long_wavelengths": 0.232, "birefringence_at_589_nm": 0.304, "abbe_number": 9.7, "onset_of_direct_absorption_at_1_per_μm_eV": 3.38, "onset_above_band_gap_eV": 0.11, "onset_of_direct_absorption_at_10_per_μm_eV": 3.47, "direct_absorption_at_589_nm_per_μm": 0, "efficiency_of_an_ideal_solar_cell_0.5_μm_thick_by_direct_absorption_percent": 1.8}, "ground_state": {"method": "r²SCAN+U", "program": "dft", "energy_above_hull_meV_per_atom": 10, "magnetic_order": "none"}, "notes_on_the_results": {"notes": ["The shift to HSE06's gap, of 1.28 eV, is probably set by d or f levels. It would then be false for the other transitions, and this spectrum far from the real one.", "Every transition is moved up by 1.28 eV, which makes the least direct gap 3.29 eV, as in HSE06. The band gap in HSE06 is 3.27 eV, and without phonons nothing is absorbed between the two.", "The transition across r²SCAN+U's least direct gap, at a point near k = (0.66, −0.33, 0.24), is forbidden or nearly so: its Kane energy 2|p|²/m is under 0.01 eV. The first transition at that point whose mean Kane energy is 1 eV or more lies 2.32 eV higher.", "Up to 10 eV, the mean ε₂, smoothed by 0.1 eV, has peaks of 8.8 at 3.9 eV, 3.4 at 5.3 eV, 5.1 at 6.2 eV and 1.5 at 8.6 eV.", "If this gap lies between the filled and the empty d levels of Ni, HSE06 may overstate it, since in pyrite it sets such levels over 1 eV farther apart than GW does (Zhang and Jiang, 2021, Front. Chem. 9, 747972). The onsets would then be too high, and the index too low."], "on_the_method": {"known_error": "In our test on pyrite, in which so large a shift was set by d levels, this method put the edge of absorption over 1 eV too high."}}, "run_times": {"this_property": ["HSE06 single point with band energies (20 atoms, 48 k-points, bands at 3 k-points): 38 s on 16 vCPUs (Intel Xeon).", "r²SCAN+U single point with independent-particle optics (20 atoms, 256 k-points, 152 bands, k·p interpolation between the k-points): 1.7 min on 4 vCPUs (Intel Xeon).", "r²SCAN+U single point with independent-particle optics (20 atoms, 256 k-points, 1 k-point for the optics, 38 empty bands): 47 s on 4 vCPUs (Intel Xeon).", "Together these used 20 vCPU-minutes."]}}